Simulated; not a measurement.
{"step": "Ir(C2H4)2(acac)* + H* → Ir(C2H4)2* + Hacac*", "abbreviations": {"Hacac": "acetylacetone (enol), C5H8O2", "acac": "acetylacetonate, C5H7O2"}, "face": "Ir(100)", "about": "Part of a network of reactions for the thermal atomic layer deposition of Ir on itself. The slab was cut from the crystal at rev-vdW-DF2's lattice (a = 3.859 Å), and is 7.7 Å thick, with its lowest 60% of atoms held. In rev-vdW-DF2 its surface energy is 22% above that of the lowest face that was tried, (111). In rev-vdW-DF2's tests of this slab with Cl, CO and an adatom, a finer k-mesh than the energies' moved an energy of adsorption by up to 0.009 eV (0.5%), a wider cell (where the site was the same) by 0.02 eV (0.9%), and more held layers by 0.06 eV (3.3%), where the percentages are of those energies' mean size. This face is as it was cut. A real clean Ir(100) takes on a denser, nearly hexagonal top layer, which many adsorbates undo, and which wasn't calculated.", "method": "Plane-wave PAW DFT in our DFT code. rev-vdW-DF2 made the structures and vibrations, from starts that learned potentials proposed, and r²SCAN+rVV10, optB88-vdW and RPBE are single points on those structures. optB88-vdW is close kin to rev-vdW-DF2, so their agreement shows little, and RPBE has no dispersion, so it binds large fragments too weakly. A star marks what is adsorbed. Each fragment is alone in its cell on a clean face, where a film that grows is crowded and rough. Energies are electronic, with no zero-point energy unless they say so. The slab is Ir125, with its lowest 75 atoms held, in a cell of 1.86 nm² by 25 Å, with a dipole correction. Its k-mesh is 2×2 shifted for structures and 3×3 shifted for energies, which are extrapolated from a Gaussian smearing of 0.2 eV. Each energy had a search for lower electronic states. rev-vdW-DF2's also tested for a magnet, and the other methods have spin only where it found one. Wavenumbers are with the slab held still, so by the reduced mass the stretch of a bond to one of its atoms is too low, by up to about half where that atom is much the lighter. Reactants and products are each at their lowest found, and apart, from runs that aren't among those timed here. For a metal complex that any cycle doses, a whole silane, H2, O2, O3 and N2O, that is only among the forms in which it lands from the gas. Atoms count as bonded within 1.22 times the sum of their covalent radii plus 0.1 Å, and hollows of different stacking aren't told apart.", "search": "The learned potential PET-MAD began 64 scans, and refined the lowest, which it also tried at 24 other places. Another learned potential climbed from 32 copies of the lowest tops. DFT tried 1 of the lowest paths, and a lower one may exist. Moves between sites and conformers are taken to be faster than the step. One calculator jumped between all these structures, which is the likely cause of any warning on its trajectory's energy.", "known_errors": ["Against 15 barriers of small molecules on Ru, Rh, Ir and NiAl, derived from measurements (three are those of functionals that match molecular beams, one of them RPBE), the mean absolute error was 0.41 eV (46% of the mean size) in rev-vdW-DF2, 0.50 (55%) in r²SCAN+rVV10, 0.35 (39%) in optB88-vdW and 0.16 (18%) in RPBE. On average rev-vdW-DF2 put the 7 from the gas 0.56 eV (77%) too low, the 5 splittings on the surface 0.29 eV (31%) too low and the 3 recombinations 0.28 eV (22%) too high. In rev-vdW-DF2, 29 differences between them of over 0.2 eV (0.87 on average) were 58% off, and 86% had the right sign. So rev-vdW-DF2 missed our pass mark (0.2 eV and 25%, with differences under 50% off and 85% right in sign). RPBE met it. Trends between faces are barely tested. No measured case had a halogen, a precursor or a large ligand, or was on Mo or a silicide.", "In all 26 whole reactions that were checked against tabulated enthalpies (of metal halides, carbonyls and RuO₄), all four methods put the way from the gaseous precursor to the film too far uphill, by a mean 1.6 to 1.9 eV a molecule (47% to 57% of the mean size). Their spread doesn't show this error, and how it's shared among the steps is unknown.", "A random 162 steps were searched again on PET-MAD alone, about three times as hard and from another seed. In rev-vdW-DF2 its top was over 0.1 eV lower (about 14% of a typical barrier) in 24, and that much higher in 11. Only 10 of the lower ones were converged saddles that lead to the products, and those were at most 0.5 eV lower.", "As a test of the program alone, VASP made r²SCAN+rVV10 single points on the same structures for 1099 steps of smaller fragments without spin. Its barriers differed from our DFT code's by a mean 0.004 eV (0.6% of their mean size), and by at most 0.03."], "outcome": "The top is a saddle that was converged on DFT's forces, with a negative curvature along its mode. DFT relaxations from its two sides gave the structures before and after it. Those could stop at 0.05 eV/Å, so either may be a shelf and no true minimum. It's the highest point of a path of several stages, not all of which DFT followed. The Ir–O distance is already 2.57 Å in the minimum before this saddle, which is past what counts as a bond. ", "top_above_the_reactants_eV": {"rev-vdW-DF2": 0.91, "r²SCAN+rVV10": 1.03, "optB88-vdW": 0.92, "RPBE": 0.93, "range": "0.12 eV, 13% of their mean size (0.12 eV without RPBE)"}, "reaction_energy_eV": {"rev-vdW-DF2": -1.05, "r²SCAN+rVV10": -1.06, "optB88-vdW": -0.98, "RPBE": -1.18, "range": "0.20 eV, 19% of their mean size (0.08 eV without RPBE)", "signs": "agree"}, "rates": {"about": "By transition-state theory, at kT/h over the highest in free energy of the top and the two sides, with no tunnelling, diffusion or count of equivalent paths. Where two fragments meet, a constant is per site, and is to be multiplied by both coverages. The adsorbate's atoms vibrate harmonically on a rigid slab, with imaginary modes and those under 50 cm⁻¹ raised to that, which understates the entropy of what is loosely bound.", "°C": [200, 300, 400], "forward": {"rev-vdW-DF2_zero_point_change_to_the_top_eV": -0.01, "rev-vdW-DF2_prefactor_over_the_top_at_300_°C_per_s": "5.3e+12", "log10_rate_constant_per_s": {"rev-vdW-DF2": [3.1, 4.8, 6.0], "r²SCAN+rVV10": [1.8, 3.7, 5.1], "optB88-vdW": [2.9, 4.7, 5.9], "RPBE": [2.8, 4.6, 5.9], "range": [1.3, 1.1, 0.9], "range_without_RPBE": [1.3, 1.1, 0.9]}}, "backward": {"rev-vdW-DF2_zero_point_change_to_the_top_eV": -0.09, "rev-vdW-DF2_prefactor_over_the_top_at_300_°C_per_s": "5.7e+12", "log10_rate_constant_per_s": {"rev-vdW-DF2": [-7.2, -3.7, -1.2], "r²SCAN+rVV10": [-8.6, -4.8, -2.1], "optB88-vdW": [-6.6, -3.2, -0.8], "RPBE": [-8.8, -5.0, -2.3], "range": [2.2, 1.8, 1.5], "range_without_RPBE": [2.0, 1.6, 1.3]}}}, "in_rev-vdW-DF2": {"apart": {"Ir(C2H4)2(acac)*": "Ir to 4 Ir; C to 1 Ir (×3); H to 1 Ir; O to 1 Ir", "H*": "H to 2 Ir", "Ir(C2H4)2*": "Ir to 4 Ir; C to 1 Ir (×2)", "Hacac*": "C to 1 Ir (×2); O to 1 Ir (×2); C to 2 Ir"}, "along_the_path": {"before": {"eV_against_the_top_on_the_structures_mesh": -0.88, "parting_Ir1–O19_Å": 2.57, "forming_O19–H28_Å": 3.04, "bonded": "Ir to 4 Ir; C to 1 Ir (×2); O to 1 Ir (×2); C to 2 Ir; H to 1 Ir"}, "top": {"eV_against_the_top_on_the_structures_mesh": 0.0, "parting_Ir1–O19_Å": 3.0, "forming_O19–H28_Å": 1.31, "bonded": "Ir to 4 Ir; C to 1 Ir (×3); O to 1 Ir (×2); H to 1 Ir"}, "after": {"eV_against_the_top_on_the_structures_mesh": -0.48, "parting_Ir1–O19_Å": 3.13, "forming_O19–H28_Å": 0.98, "bonded": "Ir to 4 Ir; C to 1 Ir (×2); C to 2 Ir; O to 1 Ir"}}, "at_the_top": {"bonds_to_the_slab_Å": {"Ir1–Ir(s)": [2.7, 2.72, 2.73, 2.73], "C18–Ir(s)": [2.13], "O19–Ir(s)": [2.23], "C20–Ir(s)": [2.29], "C22–Ir(s)": [2.15], "O27–Ir(s)": [2.05], "H28–Ir(s)": [1.9]}, "own_bonds_Å": {"Ir1–C2": 2.18, "Ir1–C5": 2.18, "C2–C5": 1.42, "Ir1–C8": 2.18, "Ir1–C11": 2.21, "C8–C11": 1.41, "C14–C18": 1.51, "C18–O19": 1.39, "C18–C20": 1.46, "C20–C22": 1.48, "C22–C23": 1.52, "C22–O27": 1.38}, "bader_charge_e": -0.2, "bader_charges_e": {"Ir1": 0.39, "C2": -0.09, "C5": -0.08, "C8": -0.09, "C11": -0.09, "C14": 0.03, "C18": 0.45, "O19": -0.96, "C20": -0.11, "C22": 0.46, "C23": 0.03, "O27": -0.97}, "work_function_eV": {"clean": 5.81, "with_it": 4.77}, "d_band_centre_of_the_bonded_atoms_when_clean_eV": -2.03, "largest_move_of_a_slab_atom_Å": 0.14, "wavenumbers_cm-1": "1326i 63 76 80 93 113 135 139 141 152 165 179 202 222 239 247 253 290 303 309 347 360 371 382 432 440 468 472 529 568 630 709 722 766 798 801 816 890 894 907 922 932 952 955 957 987 988 991 1000 1007 1053 1131 1165 1171 1181 1188 1209 1243 1341 1345 1371 1402 1405 1412 1413 1418 1419 1467 1478 2900 2911 2957 2962 2986 3021 3022 3025 3026 3038 3051 3059 3100 3106 3125", "structure_Å": "Ir1 0.00 0.00 1.98; C2 1.61 1.06 3.00; H3 2.08 0.39 3.72; H4 2.32 1.54 2.33; C5 0.38 1.71 3.28; H6 0.15 2.64 2.75; H7 -0.13 1.58 4.24; C8 -0.06 -1.01 3.92; H9 0.54 -0.51 4.67; H10 -1.12 -1.12 4.17; C11 0.53 -1.90 3.00; H12 -0.05 -2.71 2.56; H13 1.61 -2.05 3.00; C14 -4.42 2.63 2.99; H15 -5.50 2.47 2.95; H16 -4.07 2.51 4.04; H17 -4.21 3.67 2.68; C18 -3.67 1.65 2.11; O19 -2.31 1.91 2.10; C20 -4.19 0.29 2.05; H21 -5.22 0.23 2.42; C22 -3.55 -1.05 2.07; C23 -4.15 -2.04 3.06; H24 -3.78 -3.05 2.83; H25 -5.24 -2.04 3.02; H26 -3.83 -1.76 4.08; O27 -2.18 -1.16 2.04; H28 -2.09 3.06 1.51; Ir(s) -1.47 -1.37 0.13; Ir(s) -1.43 1.40 0.12; Ir(s) 1.28 -1.35 0.03; Ir(s) 1.26 1.40 0.02; Ir(s) -4.30 1.45 0.08; Ir(s) -4.25 -1.36 0.06; Ir(s) -1.53 4.11 0.03"}}, "notes": ["Whatever has over nine atoms other than H is in a wider cell than the rest. Each energy is taken against its own cell's clean slab."], "doubts": ["Some of these results are doubtful; see the notes after them."], "notes_on_the_results": {"doubts": ["Ir(C2H4)2* is 0.21 eV higher in rev-vdW-DF2 in the lowest pose found with no bond past the usual limit."]}, "run_times": ["a search for a fragment's poses with the learned potential PET-MAD (152 atoms): 2,824 s on 16 vCPUs (AMD EPYC).", "a search for a step's saddles with the learned potential PET-MAD (153 atoms): 6,767 s on 16 vCPUs (Intel Xeon).", "rev-vdW-DF2 search for a saddle and its ends in our DFT code, with the learned potential PET-MAD choosing the steps, 2 runs (153 atoms): 682 to 3,432 s each on 16 vCPUs (AMD EPYC, Intel Xeon).", "rev-vdW-DF2 relaxation of a slab in our DFT code (125 atoms): 186 s on 16 vCPUs (Intel Xeon).", "a run of our DFT code that needed more memory, 2 runs (125 to 153 atoms): 285 to 450 s each on 16 vCPUs (AMD EPYC, Intel Xeon).", "rev-vdW-DF2 single point on a slab in our DFT code, with a search for lower electronic states, 2 runs (125 to 153 atoms): 605 to 863 s each on 32 vCPUs (Intel Xeon).", "r²SCAN+rVV10 single point on a slab in our DFT code, with a search for lower electronic states, 2 runs (125 to 153 atoms): 405 to 667 s each on 16 vCPUs (AMD EPYC, Intel Xeon).", "optB88-vdW single point on a slab in our DFT code, with a search for lower electronic states, 2 runs (125 to 153 atoms): 155 to 252 s each on 16 vCPUs (AMD EPYC, Intel Xeon).", "RPBE single point on a slab in our DFT code, with a search for lower electronic states, 2 runs (125 to 153 atoms): 164 to 231 s each on 16 vCPUs (AMD EPYC, Intel Xeon).", "rev-vdW-DF2 single point on a slab in our DFT code, with a search for lower electronic states (125 atoms): 291 s on 16 vCPUs (Intel Xeon).", "searches for saddles and their ends with a learned potential, and not DFT (153 atoms): 11 s on one shared H100.", "rev-vdW-DF2 force constants of an adsorbate by finite differences in our DFT code, 5 runs (153 atoms): 1,453 to 2,970 s each on 16 vCPUs (AMD EPYC, Intel Xeon)."]}